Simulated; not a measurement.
{"formula": "PdZr6Cl15", "space_group": "Im-3m", "property": "electric field gradients and quadrupole couplings", "method": {"name": "r²SCAN+rVV10", "program": "dft", "known_error": "In our tests on 74 crystals, 83 quadrupole couplings of various elements lay typically 10% from the measured ones, and within 25% four times in five, though small ones can be far off."}, "notes": ["The gradients are for atoms at rest. Vzz is the tensor's principal value of largest size. A coupling is the size of eQVzz/h, for the isotope's tabulated quadrupole moment Q (Stone, IAEA, INDC(NDS)-0833, 2021). A site's number counts its element's sites in the structure's order."], "caution": "Some of these results are doubtful; see the notes after them.", "values": {"sites": {"Pd": {"Vzz_1e21_V_per_m2": 0.0}, "Zr": {"Vzz_1e21_V_per_m2": -6.81, "asymmetry": 0.0, "isotope": "91Zr", "quadrupole_coupling_size_MHz": 29.0, "highest_NQR_line_MHz": 8.7}, "Cl1": {"Vzz_1e21_V_per_m2": 9.75, "asymmetry": 0.0, "Vzz_axis": "along ⟨100⟩ (towards a neighbouring Zr)", "isotope": "35Cl", "quadrupole_coupling_size_MHz": 19.3, "highest_NQR_line_MHz": 9.63}, "Cl2": {"Vzz_1e21_V_per_m2": -5.33, "asymmetry": 0.6, "Vzz_axis": "along ⟨100⟩", "isotope": "35Cl", "quadrupole_coupling_size_MHz": 10.5, "highest_NQR_line_MHz": 5.58}}}, "structure": {"cell": {"a": 10.291}, "sites": [["Pd", "2a", 0, 0, 0], ["Zr", "12e", 0.2497, 0, 0], ["Cl", "6b", 0, 0.5, 0.5], ["Cl", "24h", 0, 0.2486, 0.2486]], "relaxed_in": "r²SCAN+rVV10", "starting_structure": "a guess, made by putting other elements into another crystal's structure, and relaxing or resizing it with learned potentials"}, "ground_state": {"method": "r²SCAN+rVV10", "program": "dft", "energy_above_hull_meV_per_atom": 47, "magnetic_order": "none"}, "notes_on_the_results": {"notes": ["By Löwdin's projections, Cl1's p orbital along the axis of Vzz holds 1.72 electrons, and the two across it 1.88 each on average; Cl2's p orbital along the axis of Vzz holds 1.86 electrons, and the two across it 1.76 each on average. These counts move charge from anions to cations, so they compare only between sites with like neighbours, and to about 0.03 electron. In our tests an imbalance of under 0.2 electron followed the gradient poorly.", "At Zr, a coarser mesh of k-points may change the gradient by up to a quarter, or by 0.04 × 10²¹ V/m² where it is small.", "The remaining notes are on the crystal's structure and ground state.", "The ground state's Fermi level lies about 0.2 eV above a gap of about 0.9 eV, with 1 electron between them for every 22 atoms."]}, "run_times": {"this_property": ["r²SCAN+rVV10 single point with electric field gradients, 2 runs (22 atoms): 13 s (6×6×6 k-mesh) and 20 s (7×7×7 k-mesh) on 16 vCPUs (Intel Xeon).", "r²SCAN+rVV10 single point (22 atoms, 6×6×6 k-mesh): 14 s on 16 vCPUs (Intel Xeon).", "Together these used 13 vCPU-minutes."]}}